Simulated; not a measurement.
{"material": "amorphous Al₀.₆B₀.₄O₀.₉₁N₀.₃₉ on Ge", "family": "amorphous insulators on silicon, germanium and other cubic channels", "design": {"channel": "Ge", "host": "Al", "guest": "B", "share": 0.4, "nitrogen": 0.3}, "what": "one cell of amorphous Al₀.₆B₀.₄O₀.₉₁N₀.₃₉", "formula": "Al36B24N24O54", "method": "Quenched from the melt with the learned potential PET-MAD, which also gave the vibrations, and relaxed with its cell in r²SCAN (our DFT code). The gap with vibrations is from one snapshot, so its difference from the gap at rest is noisy. A gap is at Γ. It passes over one filled level for every 20 anions, and up to as many empty ones that are spread over fewer than ten atoms. The optical permittivity is from r²SCAN in VASP.", "check_against_measurements": {"summary": "This method failed its check, against internal photoemission from one group on 12 channels and photoemission from seven groups on silicon. Between channels, a change in the insulator's conduction edge over the channel's valence edge was 0.68 eV off (root mean square), where 0.5 was allowed and predicting no change gives 0.70. A change of insulator was 0.69 eV off for electrons, against 0.64, and 0.87 for holes, against 0.92. Without silica, both were about twice as far off as predicting no change. Against internal photoemission, the conduction edges of insulators other than silica lay 0.5 eV too low on silicon, on average, and 0.5 eV too high on germanium. Barriers for holes were 0.7 eV too high on average, and Al₂O₃'s and HfO₂'s on silicon 0.9 to 2.3 eV too high. Nine of the alloy channels weren't compared, SiGe among them. The channel's gap, which the barrier for electrons subtracts, is unchecked, as are the density, the permittivity and the bonds.", "properties": {}}, "caveats": ["By our own rule, a cell is partly crystallised if its cations' strongest Bragg peak is over half a perfect crystal's. Glassy ones have 0.15 to 0.4 of it, and some lie between.", "The hybrid's gaps of these glasses can miss those of real films by about 2 eV either way. Silica's is 9.9 eV against a measured 8.9 (Afanas'ev and Stesmans, 2000)."], "quench_ps": 13.8, "partly_crystallised": false, "density_g_cm3": 2.433, "optical_permittivity_zz": 2.748, "gap_ev": {"r2scan": 4.013, "hse06": 4.933, "dielectric_dependent_pbe0": 6.662, "dielectric_dependent_pbe0_with_vibrations": 6.194}, "cations": {"Al": {"anions_around": 4.222, "median_bond_angstrom": 1.823}, "B": {"anions_around": 2.833, "median_bond_angstrom": 1.41}}, "largest_force_left_ev_angstrom": 0.046, "structure_from_learned_potential": {"lattice_angstrom": [[11.849, 0.0, 0.0], [0.0, 11.849, 0.0], [0.0, 0.0, 11.849]], "sites_fractional": [["O", 0.9313, 0.4399, 0.6056], ["B", 0.6511, 0.4879, 0.3077], ["O", 0.2404, 0.1934, 0.7258], ["Al", 0.8394, 0.4131, 0.9959], ["O", 0.9798, 0.2273, 0.7268], ["O", 0.1027, 0.3938, 0.7714], ["O", 0.6867, 0.1483, 0.7699], ["O", 0.3095, 0.7079, 0.032], ["O", 0.2527, 0.9322, 0.7416], ["N", 0.5746, 0.5854, 0.3092], ["B", 0.2332, 0.8203, 0.7451], ["O", 0.4425, 0.1449, 0.6513], ["B", 0.6796, 0.9876, 0.9977], ["Al", 0.0996, 0.7001, 0.5649], ["Al", 0.5574, 0.836, 0.2988], ["B", 0.4258, 0.4525, 0.0667], ["N", 0.6042, 0.7636, 0.4372], ["Al", 0.6114, 0.2853, 0.0607], ["N", 0.3483, 0.391, 0.9978], ["B", 0.7439, 0.8848, 0.7311], ["O", 0.1793, 0.042, 0.1807], ["Al", 0.1543, 0.8985, 0.1379], ["Al", 0.5032, 0.6576, 0.1783], ["O", 0.1649, 0.3096, 0.9459], ["Al", 0.0489, 0.8811, 0.3842], ["B", 0.2476, 0.9963, 0.4687], ["Al", 0.849, 0.1313, 0.7261], ["N", 0.8347, 0.9584, 0.6946], ["Al", 0.7439, 0.1161, 0.1917], ["O", 0.4269, 0.7903, 0.8861], ["B", 0.4351, 0.0124, 0.3904], ["Al", 0.6329, 0.0613, 0.4027], ["O", 0.735, 0.5149, 0.9951], ["O", 0.7672, 0.3523, 0.5175], ["O", 0.9295, 0.4523, 0.1154], ["N", 0.2247, 0.757, 0.8491], ["Al", 0.0948, 0.689, 0.2884], ["N", 0.7827, 0.7751, 0.7687], ["B", 0.9846, 0.1176, 0.9356], ["B", 0.8192, 0.3897, 0.6132], ["N", 0.7287, 0.0811, 0.0402], ["N", 0.7444, 0.2824, 0.9718], ["Al", 0.465, 0.3853, 0.8946], ["O", 0.5021, 0.201, 0.0176], ["O", 0.0615, 0.8019, 0.0642], ["O", 0.4552, 0.0307, 0.8178], ["N", 0.9832, 0.6247, 0.1999], ["O", 0.444, 0.8514, 0.5819], ["O", 0.1964, 0.9436, 0.9994], ["O", 0.454, 0.5044, 0.8032], ["Al", 0.9352, 0.7649, 0.1323], ["Al", 0.8661, 0.9782, 0.3021], ["N", 0.1657, 0.8262, 0.2714], ["O", 0.0046, 0.8792, 0.8502], ["B", 0.395, 0.1428, 0.5408], ["Al", 0.674, 0.769, 0.0465], ["Al", 0.9298, 0.8306, 0.7405], ["O", 0.141, 0.5617, 0.5097], ["Al", 0.2962, 0.2998, 0.3729], ["Al", 0.587, 0.8602, 0.5661], ["B", 0.5097, 0.5974, 0.7395], ["O", 0.7194, 0.9986, 0.2836], ["O", 0.1568, 0.2921, 0.2984], ["O", 0.3447, 0.2466, 0.5102], ["B", 0.7588, 0.235, 0.5], ["O", 0.1389, 0.3282, 0.5333], ["N", 0.6157, 0.6321, 0.7635], ["N", 0.0161, 0.1247, 0.0542], ["Al", 0.1149, 0.2339, 0.7972], ["Al", 0.2485, 0.5943, 0.1072], ["O", 0.6039, 0.3846, 0.3256], ["N", 0.8121, 0.1538, 0.5683], ["O", 0.8152, 0.7613, 0.0574], ["Al", 0.2583, 0.5624, 0.4039], ["Al", 0.0968, 0.4395, 0.9192], ["O", 0.9475, 0.4233, 0.8988], ["Al", 0.313, 0.0784, 0.2293], ["Al", 0.9022, 0.5013, 0.2606], ["N", 0.6297, 0.8961, 0.9593], ["N", 0.1165, 0.5335, 0.044], ["O", 0.0893, 0.1102, 0.8795], ["O", 0.3975, 0.5404, 0.1375], ["O", 0.7613, 0.4994, 0.2842], ["O", 0.6581, 0.2408, 0.2], ["B", 0.7035, 0.6951, 0.7676], ["B", 0.6501, 0.2805, 0.3151], ["N", 0.2972, 0.1813, 0.0201], ["B", 0.6272, 0.5289, 0.0213], ["O", 0.2252, 0.7605, 0.6376], ["Al", 0.1161, 0.8381, 0.9262], ["Al", 0.949, 0.3747, 0.7503], ["N", 0.7906, 0.3728, 0.7279], ["B", 0.5931, 0.6652, 0.387], ["B", 0.2712, 0.2943, 0.9927], ["B", 0.4086, 0.142, 0.0546], ["O", 0.4759, 0.0921, 0.4628], ["Al", 0.0487, 0.4386, 0.5118], ["O", 0.4164, 0.0513, 0.125], ["O", 0.5429, 0.2924, 0.8123], ["Al", 0.6966, 0.294, 0.8121], ["Al", 0.5382, 0.1449, 0.7637], ["O", 0.2985, 0.0565, 0.5557], ["Al", 0.5186, 0.8965, 0.8462], ["B", 0.3815, 0.5051, 0.7005], ["Al", 0.8214, 0.0041, 0.547], ["O", 0.9447, 0.8669, 0.2478], ["O", 0.3112, 0.7017, 0.441], ["N", 0.5471, 0.4324, 0.0313], ["O", 0.5253, 0.9759, 0.3281], ["O", 0.4251, 0.7679, 0.257], ["Al", 0.1701, 0.0895, 0.0226], ["O", 0.6133, 0.7811, 0.1797], ["B", 0.7876, 0.1628, 0.9636], ["O", 0.9933, 0.7392, 0.6496], ["Al", 0.3046, 0.8113, 0.3324], ["N", 0.3252, 0.9707, 0.371], ["O", 0.6233, 0.8948, 0.7158], ["O", 0.3588, 0.2005, 0.2887], ["O", 0.9149, 0.953, 0.4392], ["O", 0.3197, 0.418, 0.6785], ["B", 0.3223, 0.7516, 0.9221], ["N", 0.996, 0.4258, 0.3595], ["B", 0.9591, 0.1233, 0.1488], ["O", 0.5861, 0.6362, 0.0441], ["O", 0.2125, 0.6, 0.2613], ["N", 0.6887, 0.2045, 0.3981], ["Al", 0.3214, 0.058, 0.7152], ["O", 0.6761, 0.9673, 0.5083], ["O", 0.1422, 0.9592, 0.4719], ["Al", 0.2531, 0.3034, 0.6178], ["B", 0.0184, 0.5411, 0.1108], ["O", 0.3256, 0.4394, 0.3925], ["N", 0.8925, 0.1189, 0.2376], ["Al", 0.3631, 0.7306, 0.5804], ["B", 0.0746, 0.3541, 0.3245], ["N", 0.8759, 0.1294, 0.8896], ["N", 0.4231, 0.609, 0.6538], ["O", 0.0488, 0.7364, 0.426]]}, "structure_after_r2scan": {"lattice_angstrom": [[11.863, -0.211, -0.083], [-0.211, 11.755, -0.064], [-0.083, -0.064, 11.903]], "sites_fractional": [["O", 0.9347, 0.4419, 0.6066], ["B", 0.6522, 0.4907, 0.3064], ["O", 0.235, 0.1926, 0.7256], ["Al", 0.8397, 0.4145, 0.9935], ["O", 0.977, 0.2293, 0.7292], ["O", 0.1056, 0.3965, 0.7756], ["O", 0.686, 0.1523, 0.7627], ["O", 0.3121, 0.7047, 0.0289], ["O", 0.2469, 0.9323, 0.7426], ["N", 0.5794, 0.5884, 0.3076], ["B", 0.2296, 0.8188, 0.7462], ["O", 0.4384, 0.1541, 0.6546], ["B", 0.682, 0.9887, 0.0], ["Al", 0.097, 0.6991, 0.5619], ["Al", 0.5623, 0.846, 0.2967], ["B", 0.4277, 0.4515, 0.0664], ["N", 0.6026, 0.7714, 0.4351], ["Al", 0.6108, 0.2831, 0.057], ["N", 0.3485, 0.3894, 0.9962], ["B", 0.747, 0.8847, 0.7295], ["O", 0.1762, 0.042, 0.1822], ["Al", 0.1534, 0.8963, 0.1389], ["Al", 0.5059, 0.6603, 0.179], ["O", 0.1617, 0.3053, 0.9479], ["Al", 0.0479, 0.8778, 0.3803], ["B", 0.2477, 0.995, 0.4674], ["Al", 0.8466, 0.1339, 0.7244], ["N", 0.8377, 0.9607, 0.691], ["Al", 0.7438, 0.1201, 0.2007], ["O", 0.4255, 0.7873, 0.8803], ["B", 0.4351, 0.0194, 0.3924], ["Al", 0.6356, 0.0653, 0.4065], ["O", 0.7378, 0.5162, 0.9959], ["O", 0.7663, 0.3559, 0.5185], ["O", 0.9297, 0.4438, 0.1162], ["N", 0.2216, 0.7549, 0.8492], ["Al", 0.0982, 0.6837, 0.2885], ["N", 0.7868, 0.7771, 0.7688], ["B", 0.9786, 0.1092, 0.9346], ["B", 0.8205, 0.3931, 0.6148], ["N", 0.7303, 0.084, 0.0467], ["N", 0.7434, 0.2821, 0.9689], ["Al", 0.465, 0.3859, 0.8936], ["O", 0.5002, 0.195, 0.0153], ["O", 0.0597, 0.7966, 0.0633], ["O", 0.4568, 0.0278, 0.8125], ["N", 0.9838, 0.6202, 0.1993], ["O", 0.4432, 0.857, 0.5856], ["O", 0.1964, 0.9409, 0.0016], ["O", 0.4492, 0.5048, 0.8045], ["Al", 0.9358, 0.7604, 0.1339], ["Al", 0.8654, 0.9747, 0.3014], ["N", 0.1682, 0.823, 0.2704], ["O", 0.0071, 0.8764, 0.8487], ["B", 0.3939, 0.1463, 0.5432], ["Al", 0.6742, 0.7719, 0.0464], ["Al", 0.9319, 0.8329, 0.7355], ["O", 0.1409, 0.5611, 0.5077], ["Al", 0.3003, 0.3012, 0.372], ["Al", 0.5852, 0.8641, 0.5656], ["B", 0.5067, 0.6008, 0.7457], ["O", 0.7181, 0.9944, 0.2858], ["O", 0.1588, 0.29, 0.3005], ["O", 0.3396, 0.2465, 0.5096], ["B", 0.7641, 0.2383, 0.496], ["O", 0.1325, 0.324, 0.5342], ["N", 0.6143, 0.6338, 0.7741], ["N", 0.0103, 0.1083, 0.0534], ["Al", 0.1121, 0.2329, 0.8], ["Al", 0.2527, 0.5931, 0.1092], ["O", 0.6031, 0.386, 0.3261], ["N", 0.8156, 0.157, 0.5629], ["O", 0.8142, 0.7622, 0.0615], ["Al", 0.2597, 0.5627, 0.4058], ["Al", 0.0988, 0.4376, 0.9225], ["O", 0.949, 0.4251, 0.8996], ["Al", 0.3114, 0.0795, 0.2298], ["Al", 0.9028, 0.4942, 0.2602], ["N", 0.6318, 0.8962, 0.9567], ["N", 0.1184, 0.5301, 0.0485], ["O", 0.083, 0.1071, 0.8795], ["O", 0.3997, 0.5398, 0.138], ["O", 0.7628, 0.5009, 0.2835], ["O", 0.6602, 0.2461, 0.1968], ["B", 0.7054, 0.6958, 0.7716], ["B", 0.6518, 0.2847, 0.3115], ["N", 0.2944, 0.1779, 0.0184], ["B", 0.6305, 0.5291, 0.023], ["O", 0.2233, 0.7579, 0.6384], ["Al", 0.1149, 0.8335, 0.9272], ["Al", 0.9521, 0.3786, 0.7513], ["N", 0.7934, 0.3777, 0.7282], ["B", 0.5952, 0.67, 0.3861], ["B", 0.27, 0.291, 0.9919], ["B", 0.4045, 0.138, 0.0531], ["O", 0.4768, 0.0996, 0.4673], ["Al", 0.0476, 0.435, 0.511], ["O", 0.4102, 0.0492, 0.1257], ["O", 0.545, 0.2943, 0.8143], ["Al", 0.6979, 0.2976, 0.811], ["Al", 0.538, 0.1462, 0.7626], ["O", 0.2993, 0.0546, 0.557], ["Al", 0.52, 0.8946, 0.8424], ["B", 0.3784, 0.5077, 0.6999], ["Al", 0.8251, 0.0055, 0.544], ["O", 0.9473, 0.8662, 0.2482], ["O", 0.3126, 0.7044, 0.4425], ["N", 0.5485, 0.4318, 0.0324], ["O", 0.5237, 0.9842, 0.33], ["O", 0.4278, 0.7692, 0.2581], ["Al", 0.1648, 0.0856, 0.0217], ["O", 0.6122, 0.7888, 0.177], ["B", 0.7866, 0.1634, 0.9646], ["O", 0.9915, 0.7409, 0.6437], ["Al", 0.3079, 0.8109, 0.3313], ["N", 0.3253, 0.9732, 0.3716], ["O", 0.6265, 0.8926, 0.7154], ["O", 0.3621, 0.2037, 0.2881], ["O", 0.9142, 0.9502, 0.4379], ["O", 0.3157, 0.4196, 0.6725], ["B", 0.3212, 0.7493, 0.9197], ["N", 0.9958, 0.4186, 0.3581], ["B", 0.9582, 0.1149, 0.1495], ["O", 0.5898, 0.6357, 0.0467], ["O", 0.215, 0.5972, 0.2628], ["N", 0.6963, 0.2076, 0.3895], ["Al", 0.318, 0.0589, 0.7153], ["O", 0.676, 0.9722, 0.5107], ["O", 0.1415, 0.9571, 0.4697], ["Al", 0.2477, 0.3005, 0.6162], ["B", 0.02, 0.536, 0.1123], ["O", 0.3285, 0.4423, 0.3953], ["N", 0.8948, 0.1174, 0.2397], ["Al", 0.3615, 0.7334, 0.5837], ["B", 0.0749, 0.348, 0.3253], ["N", 0.8705, 0.1286, 0.8894], ["N", 0.4223, 0.614, 0.6581], ["O", 0.0476, 0.7322, 0.4226]]}, "run_times": ["r²SCAN and HSE06 on the channel's crystal in our DFT code (8 atoms): 44 s on 16 vCPUs (Intel Xeon).", "melt, quench and vibrations of the glass with PET-MAD, 6 runs (138 atoms): 2,844 to 3,070 s each on 4 vCPUs (AMD EPYC).", "r²SCAN relaxation of the glass in our DFT code, 6 runs (138 atoms): 166 to 634 s each on 16 vCPUs (AMD EPYC, Intel Xeon).", "levels of the glass in our DFT code, once with HSE06 and twice with dielectric-dependent PBE0, 6 runs (138 atoms): 172 to 246 s each on 16 vCPUs (AMD EPYC, Intel Xeon).", "melt and quench of the insulator on the channel with PET-MAD, 10 runs (268 atoms): 653 to 1,098 s each on 16 vCPUs (Intel Xeon).", "r²SCAN relaxation of the stack in our DFT code, 10 runs (268 atoms): 313 to 1,030 s each on 16 vCPUs (AMD EPYC, Intel Xeon)."]}